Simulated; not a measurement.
{"formula": "AgPO3", "space_group": "P2_1/c", "property": "barrier to an ion's migration", "of": {"ion": "Ag", "charge": 1, "mechanism": "interstitial", "path": "the easiest"}, "method": {"name": "r²SCAN in a supercell, on paths from nudged elastic bands in the learned potential PET-MAD", "program": "The DFT code, with UPET 0.3.1 and ASE 3.30 for the paths", "known_error": "For insulators' own interstitials we have compared only four barriers with measurements, and plain r²SCAN was 0.2 to 0.4 eV too low for F in three fluorites, and 0.06 for Ag in AgBr."}, "notes": ["The barrier is the least energy, above the lowest form of one isolated interstitial, at which the hops that were found join into an endless path. The energy to make the interstitial, its binding to other defects, and zero-point motion are left out.", "The supercell has 80 atoms and repeats every 9.5 Å, with the crystal's lattice held. The interstitial is made by adding Ag⁺, against a uniform background charge, so no polaron goes with it.", "The potential's own figures, the hops' lengths and the size corrections come from structures that the learned potential PET-MAD relaxed and DFT didn't. The potential was trained on r²SCAN, and has no notion of charge.", "Each energy has its own size correction, for the strain between the defect and its periodic copies, which the potential finds in a cell of 320 atoms.", "An element's sites are numbered in the order in which the structure lists them.", "The search follows a limited number of forms and hops, and can miss a lower path.", "Fixed settings of the search for hops, unless a run says otherwise: BFGS relaxes the defect's forms to 0.015 eV/Å or for 150 steps, whichever comes first. Each hop is first relaxed halfway along, in up to 5 of the roomiest ways past the atoms in between. Only hops that may bear on a barrier, and a few more, get a band, by one of those ways. Another way gets one only if its middle lies below that band's top, so a lower way can be missed. A band starts with 5 to 9 images between its ends, and has springs of 1 eV/Å² and the improved tangent. FIRE moves it to 0.3 eV/Å or for 25 steps, and then, with its top image climbing and looser limits for the others, to 0.04 eV/Å or for 80 steps. A band that passes a resting place is split there. A top image that hasn't settled is then moved on its own, by BFGS. A hop is given up if its ends relax to other places, if over 0.12 eV/Å is left on its top image, or if an atom jumps over 2.2 Å between images. In a larger cell BFGS relaxes each form and saddle to 0.01 eV/Å or for 110 steps, with a saddle kept from moving along its unstable mode, or along its band if none is found. It counts as lost there if its fastest atom's distance to one of its 4 nearest neighbours changes by over 0.3 Å. Any band still running 120 minutes into the search is stopped, and so is any relaxation at 180 minutes.", "Fixed settings of the denser bands in PET-MAD: up to 12 hops that still have no saddle, and may decide the easiest path or the barrier that was asked for, get such bands from two starts, and keep the lower. Those have 7 to 35 images between their ends, whatever number the run has set, and springs of 5 eV/Å². FIRE moves them whole for up to 250 steps, and only then do their top images climb, by BFGS. They are given up 220 minutes into the search, and in this potential the search's other two limits on time are 180 minutes longer than usual.", "Fixed settings of DFT's correction of a hop: it takes up to 10 quasi-Newton steps, which start from the potential's force constants and move no atom over 0.2 Å. They end once the next is predicted to change the energy by under 0.02 eV, or 0.06 after the last that is allowed, and that change is added. A saddle whose first forces reach 0.15 eV/Å (rms) is also tested by a step off it, if any step is left.", "The remaining notes are on the crystal's structure and ground state.", "r²SCAN puts Cu's and Ag's filled d levels too high, so such a compound's gap is typically 0.8 to 1.5 eV too narrow, and can close."], "structure": {"cell": {"a": 7.348, "b": 5.972, "c": 13.643, "beta": 118.53}, "sites": [["Ag", "4e", 0.0068, 0.1737, 0.1208], ["Ag", "4e", 0.2323, 0.0869, 0.4644], ["P", "4e", 0.242, 0.696, 0.2284], ["P", "4e", 0.435, 0.6065, 0.6115], ["O", "4e", 0.1166, 0.6379, 0.7525], ["O", "4e", 0.1339, 0.5512, 0.1267], ["O", "4e", 0.2449, 0.0323, 0.0443], ["O", "4e", 0.3617, 0.5461, 0.3376], ["O", "4e", 0.4341, 0.6829, 0.7246], ["O", "4e", 0.4777, 0.7, 0.0569]], "relaxed_in": "r²SCAN", "starting_structure": "a measured one from the Crystallography Open Database"}, "values": {"barrier_eV": 0.28, "path_crosses_the_crystal": "along c", "hops_calculated_in_DFT": [{"between": "form A and form A", "atoms_move_by_Å": [2.87, 2.46, 1.83, 0.91], "saddle_above_the_lowest_form_eV": 0.28}, {"between": "form A and form B", "atoms_move_by_Å": [2.87, 2.42, 1.83], "saddle_above_the_lowest_form_eV": 0.28}], "energy_above_the_lowest_form_eV": {"form A": 0.0, "form B": 0.0}, "neighbours_of_the_ion_that_moves_farthest": {"at_the_limiting_saddle": "3 O at 2.13 to 2.42 Å and 3 Ag at 2.72 to 3.18 Å", "nearest_other_atom_there": "O at 3.15 Å", "nearest_O_there_had_they_not_moved": "1.85 to 2.35 Å", "nearest_O_when_it_is_on_its_lattice_site": "5 at 2.43 to 2.57 Å"}, "size_correction_in_the_barrier_eV": -0.05, "by_the_learned_potential_alone": {"barrier_eV": 0.31, "energies_along_the_limiting_hop_without_size_correction_eV": [0.0, 0.09, 0.19, 0.29, 0.36, 0.21, 0.02], "limiting_hop_bows_by_Å": 0.3}}, "ground_state": {"method": "r²SCAN", "program": "dft", "energy_above_hull_meV_per_atom": 0, "magnetic_order": "none"}, "notes_on_the_results": {"notes": ["As the potential relaxes it, without DFT, the interstitial can rest in several forms. Form A is a pair of Ag atoms 2.73 Å apart, in place of one on a site of Ag2. Form B, which is as low, is at (0.20, 0.13, 0.32), with 3 O at 2.25 to 2.44 Å, 2 more O at 2.91 Å, 3 P at 3.01 to 3.17 Å and 2 Ag at 2.72 to 2.83 Å.", "For the lowest interstitial and the other form, DFT's energy is that of a structure which the potential relaxed and DFT didn't, since DFT's forces on it were already small.", "On the potential's interstitial and saddle, r²SCAN found forces of 0.05 eV/Å (rms). Relaxing the saddle in r²SCAN moved atoms by up to 0.10 Å. That took 1 step for the saddle.", "Of 42 candidate hops, the potential has a finished band for 35. With no correction for the cell's size, it has the limiting hop's top at 0.36 eV. The lowest hops that this calculation left to the potential are one from form A to form A, in which 3 atoms move together, by 3.81, 1.83 and 0.91 Å, with its top at 0.55 eV; one from form A to form B, in which 2 atoms move together, by 3.83 and 1.83 Å, at 0.56 eV; one from form B to form B, in which 2 atoms move together, by 3.99 and 1.87 Å, at 0.57 eV. Those with no finished band include one from form A to form B, of 0.91 Å, whose roughly relaxed middle lies at 0.09 eV.", "By the potential alone, on structures that it relaxed and with its size corrections, joining hops into one network in the bc plane takes 0.21 eV more than its own easiest path.", "No barrier is given for all three directions, since one candidate hop's saddle wasn't reached or wasn't sought, and the learned potential's rough energy halfway along it, 0.09 eV in this supercell, leaves open that this hop gives a lower path, once 0.05 eV is allowed for that energy's error.", "In the supercell the potential has 0.36 eV for the saddle that limits its own easiest path, and on the same structures, with no atom moved, a second potential, PET-OMat, has 0.32 eV."]}, "run_times": {"this_property": ["The learned potential PET-MAD, relaxations and nudged elastic bands for an interstitial's hops, then single points of the smaller cell in PET-OMat (81 atoms, at least 35 paths, minima and saddles relaxed again with 321 atoms): 4.6 h on 16 vCPUs (AMD EPYC).", "The learned potential PET-MAD, finite-difference Hessian to precondition DFT's steps, 4 runs (81 atoms): 75 to 92 s each on 4 vCPUs (AMD EPYC), summing to 5.4 min.", "r²SCAN single point, 6 runs (81 atoms, 1 k-point, charged cell): 28 to 47 s each on 4 vCPUs (Intel Xeon), summing to 3.9 min.", "Together these used 75 vCPU-hours."]}}